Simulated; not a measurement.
{"series": "A free film of a compound in the phase polar orthorhombic (Pca2₁) with (010) faces, 8 layers of cations thick, with its lattice free, bare", "what_changes": "the compound", "about": "These values are gathered from the members' own records, and the series may have further members that aren't given here. A pair of members is compared in the methods that have both. The methods disagree on it if two put it in opposite orders, each by more than any stated margin, and it's otherwise too close to tell if one is within that margin. Signs are counted likewise. A percentage is null where the mean size is within the margin. Agreement between methods doesn't show that they're right.", "quantities": [{"quantity": "the mean surface energy of its two faces, in J/m²", "methods_and_checks": ["Single points, in VASP unless another code is named, on r²SCAN+rVV10 structures that the learned potential PET-MAD searched, at 0 K with static nuclei. One-shot HSE06 is HSE06's energy and levels on r²SCAN+rVV10's orbitals, without self-consistency. r²SCAN+rVV10's bare surface energies, as means over Wulff shapes, against 17 measured on oxides, nearly all by calorimetry on powders: 28% off on average (our mark is 25%), and 7 are too large in size; the changes between them are 79% off (mark 50%), and 37 of 49 go the right way. This missed our marks. The measurements disagree too: monoclinic ZrO2 has 3.45 J/m² by its heat of solution (Radha et al., 2009), and 1.93 by that of adsorbing water (Drazin and Castro, 2015). r²SCAN+rVV10's shifts of the outer atoms, against 18 from diffraction on TiO2, Al2O3, MgO and ZnO: 64% off on average (our mark is 40%), and 12 are too large in size; 16 of 18 have the right sign. This missed our marks. A search with twice the effort, from another seed, found a lower form, by over 0.02 J/m², in 0 of 40 bare films that keep their phase. The largest gain was 0.00 J/m², or 0% of their mean surface energy. The records give the forms so found, but a film with no such start may have missed as much."], "members": [{"member": "HfO2", "note": "It isn't the lowest form, as even at the crystal's own lattice a film that we count as having left this phase lies 0.13 J/m² lower in r²SCAN+rVV10.", "r²SCAN+rVV10": 2.319, "r²SCAN": 2.064, "PBEsol": 1.904, "LDA": 2.131, "one-shot HSE06": 1.917, "HSE06": 1.911}, {"member": "ZrO2", "note": "It isn't the lowest form, as even at the crystal's own lattice a film that we count as having left this phase lies 0.11 J/m² lower in r²SCAN+rVV10.", "r²SCAN+rVV10": 2.082, "r²SCAN": 1.846, "PBEsol": 1.7, "LDA": 1.929, "one-shot HSE06": 1.733, "HSE06": 1.73}, {"member": "Hf0.5Zr0.5O2", "note": "It isn't the lowest form, as even at the crystal's own lattice a film that we count as having left this phase lies 0.11 J/m² lower in r²SCAN+rVV10.", "r²SCAN+rVV10": 2.19, "r²SCAN": 1.945, "PBEsol": 1.795, "LDA": 2.024, "one-shot HSE06": 1.818, "HSE06": 1.813}], "agreement": {"margin": 0.02, "all methods": {"on_each_member's_sign": {"agree": 3, "disagree": 0}, "on_each_pair's_order": {"agree": 3, "disagree": 0}}, "r²SCAN against r²SCAN+rVV10": {"on_each_member's_sign": {"agree": 3, "disagree": 0}, "on_each_pair's_order": {"agree": 3, "disagree": 0}, "mean_difference": -0.245, "mean_absolute_difference_as_percent_of_the_mean_size": 11.2, "mean_absolute_difference_in_changes_between_members_as_percent_of_their_mean_size": 8.0}, "PBEsol against r²SCAN+rVV10": {"on_each_member's_sign": {"agree": 3, "disagree": 0}, "on_each_pair's_order": {"agree": 3, "disagree": 0}, "mean_difference": -0.397, "mean_absolute_difference_as_percent_of_the_mean_size": 18.1, "mean_absolute_difference_in_changes_between_members_as_percent_of_their_mean_size": 13.9}, "LDA against r²SCAN+rVV10": {"on_each_member's_sign": {"agree": 3, "disagree": 0}, "on_each_pair's_order": {"agree": 3, "disagree": 0}, "mean_difference": -0.169, "mean_absolute_difference_as_percent_of_the_mean_size": 7.7, "mean_absolute_difference_in_changes_between_members_as_percent_of_their_mean_size": 14.8}, "one-shot HSE06 against r²SCAN+rVV10": {"on_each_member's_sign": {"agree": 3, "disagree": 0}, "on_each_pair's_order": {"agree": 3, "disagree": 0}, "mean_difference": -0.374, "mean_absolute_difference_as_percent_of_the_mean_size": 17.0, "mean_absolute_difference_in_changes_between_members_as_percent_of_their_mean_size": 22.4}, "HSE06 against r²SCAN+rVV10": {"on_each_member's_sign": {"agree": 3, "disagree": 0}, "on_each_pair's_order": {"agree": 3, "disagree": 0}, "mean_difference": -0.379, "mean_absolute_difference_as_percent_of_the_mean_size": 17.3, "mean_absolute_difference_in_changes_between_members_as_percent_of_their_mean_size": 23.6}}}, {"quantity": "the film's energy over the compound's usual crystal, in meV per cation", "methods_and_checks": ["Single points, in VASP unless another code is named, on r²SCAN+rVV10 structures that the learned potential PET-MAD searched, at 0 K with static nuclei. One-shot HSE06 is HSE06's energy and levels on r²SCAN+rVV10's orbitals, without self-consistency. r²SCAN+rVV10's bare surface energies, as means over Wulff shapes, against 17 measured on oxides, nearly all by calorimetry on powders: 28% off on average (our mark is 25%), and 7 are too large in size; the changes between them are 79% off (mark 50%), and 37 of 49 go the right way. This missed our marks. The measurements disagree too: monoclinic ZrO2 has 3.45 J/m² by its heat of solution (Radha et al., 2009), and 1.93 by that of adsorbing water (Drazin and Castro, 2015). r²SCAN+rVV10's shifts of the outer atoms, against 18 from diffraction on TiO2, Al2O3, MgO and ZnO: 64% off on average (our mark is 40%), and 12 are too large in size; 16 of 18 have the right sign. This missed our marks. A search with twice the effort, from another seed, found a lower form, by over 0.02 J/m², in 0 of 40 bare films that keep their phase. The largest gain was 0.00 J/m², or 0% of their mean surface energy. The records give the forms so found, but a film with no such start may have missed as much."], "members": [{"member": "HfO2", "note": "It isn't the lowest form, as even at the crystal's own lattice a film that we count as having left this phase lies 0.13 J/m² lower in r²SCAN+rVV10.", "r²SCAN+rVV10": 521.0, "r²SCAN": 485.5, "PBEsol": 451.1, "LDA": 486.2, "one-shot HSE06": 465.6, "HSE06": 465.0}, {"member": "ZrO2", "note": "It isn't the lowest form, as even at the crystal's own lattice a film that we count as having left this phase lies 0.11 J/m² lower in r²SCAN+rVV10.", "r²SCAN+rVV10": 470.2, "r²SCAN": 436.2, "PBEsol": 407.9, "LDA": 443.6, "one-shot HSE06": 424.9, "HSE06": 424.6}, {"member": "Hf0.5Zr0.5O2", "note": "It isn't the lowest form, as even at the crystal's own lattice a film that we count as having left this phase lies 0.11 J/m² lower in r²SCAN+rVV10.", "r²SCAN+rVV10": 492.5, "r²SCAN": 457.7, "PBEsol": 427.2, "LDA": 462.7, "one-shot HSE06": 442.8, "HSE06": 442.3}], "agreement": {"margin": 3.0, "all methods": {"on_each_member's_sign": {"agree": 3, "disagree": 0}, "on_each_pair's_order": {"agree": 3, "disagree": 0}}, "r²SCAN against r²SCAN+rVV10": {"on_each_member's_sign": {"agree": 3, "disagree": 0}, "on_each_pair's_order": {"agree": 3, "disagree": 0}, "mean_difference": -34.8, "mean_absolute_difference_as_percent_of_the_mean_size": 7.0, "mean_absolute_difference_in_changes_between_members_as_percent_of_their_mean_size": 3.0}, "PBEsol against r²SCAN+rVV10": {"on_each_member's_sign": {"agree": 3, "disagree": 0}, "on_each_pair's_order": {"agree": 3, "disagree": 0}, "mean_difference": -65.8, "mean_absolute_difference_as_percent_of_the_mean_size": 13.3, "mean_absolute_difference_in_changes_between_members_as_percent_of_their_mean_size": 15.0}, "LDA against r²SCAN+rVV10": {"on_each_member's_sign": {"agree": 3, "disagree": 0}, "on_each_pair's_order": {"agree": 3, "disagree": 0}, "mean_difference": -30.4, "mean_absolute_difference_as_percent_of_the_mean_size": 6.1, "mean_absolute_difference_in_changes_between_members_as_percent_of_their_mean_size": 16.1}, "one-shot HSE06 against r²SCAN+rVV10": {"on_each_member's_sign": {"agree": 3, "disagree": 0}, "on_each_pair's_order": {"agree": 3, "disagree": 0}, "mean_difference": -50.1, "mean_absolute_difference_as_percent_of_the_mean_size": 10.1, "mean_absolute_difference_in_changes_between_members_as_percent_of_their_mean_size": 19.9}, "HSE06 against r²SCAN+rVV10": {"on_each_member's_sign": {"agree": 3, "disagree": 0}, "on_each_pair's_order": {"agree": 3, "disagree": 0}, "mean_difference": -50.6, "mean_absolute_difference_as_percent_of_the_mean_size": 10.2, "mean_absolute_difference_in_changes_between_members_as_percent_of_their_mean_size": 20.5}}}, {"quantity": "the film's gap, in eV", "methods_and_checks": ["Single points, in VASP unless another code is named, on r²SCAN+rVV10 structures that the learned potential PET-MAD searched, at 0 K with static nuclei. One-shot HSE06 is HSE06's energy and levels on r²SCAN+rVV10's orbitals, without self-consistency. The crystals' ionisation energies in HSE06, one-shot or self-consistent, against 9 from photoemission on oxides and GaN: 7% off on average (our mark is 10%), and 3 are too large in size; the changes between them are 71% off (mark 50%), and 24 of 27 go the right way. This missed our marks. A search with twice the effort, from another seed, found a lower form, by over 0.02 J/m², in 0 of 40 bare films that keep their phase. The largest gain was 0.00 J/m², or 0% of their mean surface energy. The records give the forms so found, but a film with no such start may have missed as much. One-shot gaps are wider than self-consistent ones by 10% in TiO2, 32% in CeO2, and within 5% of them in our other compounds that had both."], "members": [{"member": "HfO2", "note": "It isn't the lowest form, as even at the crystal's own lattice a film that we count as having left this phase lies 0.13 J/m² lower in r²SCAN+rVV10.", "r²SCAN+rVV10": 4.3, "one-shot HSE06": 5.49, "HSE06": 5.38}, {"member": "ZrO2", "note": "It isn't the lowest form, as even at the crystal's own lattice a film that we count as having left this phase lies 0.11 J/m² lower in r²SCAN+rVV10.", "r²SCAN+rVV10": 4.11, "one-shot HSE06": 5.25, "HSE06": 5.15}, {"member": "Hf0.5Zr0.5O2", "note": "It isn't the lowest form, as even at the crystal's own lattice a film that we count as having left this phase lies 0.11 J/m² lower in r²SCAN+rVV10.", "r²SCAN+rVV10": 4.17, "one-shot HSE06": 5.34, "HSE06": 5.24}], "agreement": {"margin": 0.05, "all methods": {"on_each_member's_sign": {"agree": 3, "disagree": 0}, "on_each_pair's_order": {"agree": 3, "disagree": 0}}, "one-shot HSE06 against r²SCAN+rVV10": {"on_each_member's_sign": {"agree": 3, "disagree": 0}, "on_each_pair's_order": {"agree": 3, "disagree": 0}, "mean_difference": 1.17, "mean_absolute_difference_as_percent_of_the_mean_size": 27.8, "mean_absolute_difference_in_changes_between_members_as_percent_of_their_mean_size": 26.3}, "HSE06 against r²SCAN+rVV10": {"on_each_member's_sign": {"agree": 3, "disagree": 0}, "on_each_pair's_order": {"agree": 3, "disagree": 0}, "mean_difference": 1.06, "mean_absolute_difference_as_percent_of_the_mean_size": 25.4, "mean_absolute_difference_in_changes_between_members_as_percent_of_their_mean_size": 21.1}}}, {"quantity": "the crystal's ionisation energy through the film's faces, as their mean, in eV", "methods_and_checks": ["Single points, in VASP unless another code is named, on r²SCAN+rVV10 structures that the learned potential PET-MAD searched, at 0 K with static nuclei. One-shot HSE06 is HSE06's energy and levels on r²SCAN+rVV10's orbitals, without self-consistency. The crystals' ionisation energies in HSE06, one-shot or self-consistent, against 9 from photoemission on oxides and GaN: 7% off on average (our mark is 10%), and 3 are too large in size; the changes between them are 71% off (mark 50%), and 24 of 27 go the right way. This missed our marks. A search with twice the effort, from another seed, found a lower form, by over 0.02 J/m², in 0 of 40 bare films that keep their phase. The largest gain was 0.00 J/m², or 0% of their mean surface energy. The records give the forms so found, but a film with no such start may have missed as much. One-shot gaps are wider than self-consistent ones by 10% in TiO2, 32% in CeO2, and within 5% of them in our other compounds that had both."], "members": [{"member": "HfO2", "note": "It isn't the lowest form, as even at the crystal's own lattice a film that we count as having left this phase lies 0.13 J/m² lower in r²SCAN+rVV10.", "r²SCAN+rVV10": 7.87, "one-shot HSE06": 8.63, "HSE06": 8.63}, {"member": "ZrO2", "note": "It isn't the lowest form, as even at the crystal's own lattice a film that we count as having left this phase lies 0.11 J/m² lower in r²SCAN+rVV10.", "r²SCAN+rVV10": 7.67, "one-shot HSE06": 8.42, "HSE06": 8.43}, {"member": "Hf0.5Zr0.5O2", "note": "It isn't the lowest form, as even at the crystal's own lattice a film that we count as having left this phase lies 0.11 J/m² lower in r²SCAN+rVV10.", "r²SCAN+rVV10": 7.74, "one-shot HSE06": 8.49, "HSE06": 8.49}], "agreement": {"margin": 0.05, "all methods": {"on_each_member's_sign": {"agree": 3, "disagree": 0}, "on_each_pair's_order": {"agree": 3, "disagree": 0}}, "one-shot HSE06 against r²SCAN+rVV10": {"on_each_member's_sign": {"agree": 3, "disagree": 0}, "on_each_pair's_order": {"agree": 3, "disagree": 0}, "mean_difference": 0.753, "mean_absolute_difference_as_percent_of_the_mean_size": 9.7, "mean_absolute_difference_in_changes_between_members_as_percent_of_their_mean_size": 5.0}, "HSE06 against r²SCAN+rVV10": {"on_each_member's_sign": {"agree": 3, "disagree": 0}, "on_each_pair's_order": {"agree": 3, "disagree": 0}, "mean_difference": 0.757, "mean_absolute_difference_as_percent_of_the_mean_size": 9.8, "mean_absolute_difference_in_changes_between_members_as_percent_of_their_mean_size": 5.0}}}, {"quantity": "the mean strain of the free lattice, in per cent", "methods_and_checks": ["Single points, in VASP unless another code is named, on r²SCAN+rVV10 structures that the learned potential PET-MAD searched, at 0 K with static nuclei. One-shot HSE06 is HSE06's energy and levels on r²SCAN+rVV10's orbitals, without self-consistency. It hasn't been checked against measurements. A search with twice the effort, from another seed, found a lower form, by over 0.02 J/m², in 0 of 40 bare films that keep their phase. The largest gain was 0.00 J/m², or 0% of their mean surface energy. The records give the forms so found, but a film with no such start may have missed as much."], "members": [{"member": "HfO2", "note": "It isn't the lowest form, as even at the crystal's own lattice a film that we count as having left this phase lies 0.13 J/m² lower in r²SCAN+rVV10.", "r²SCAN+rVV10": 0.12}, {"member": "ZrO2", "note": "It isn't the lowest form, as even at the crystal's own lattice a film that we count as having left this phase lies 0.11 J/m² lower in r²SCAN+rVV10.", "r²SCAN+rVV10": 0.15}, {"member": "Hf0.5Zr0.5O2", "note": "It isn't the lowest form, as even at the crystal's own lattice a film that we count as having left this phase lies 0.11 J/m² lower in r²SCAN+rVV10.", "r²SCAN+rVV10": 0.14}]}, {"quantity": "the polar shift in the film's middle, as a percentage of the crystal's", "methods_and_checks": ["Single points, in VASP unless another code is named, on r²SCAN+rVV10 structures that the learned potential PET-MAD searched, at 0 K with static nuclei. One-shot HSE06 is HSE06's energy and levels on r²SCAN+rVV10's orbitals, without self-consistency. It hasn't been checked against measurements. A search with twice the effort, from another seed, found a lower form, by over 0.02 J/m², in 0 of 40 bare films that keep their phase. The largest gain was 0.00 J/m², or 0% of their mean surface energy. The records give the forms so found, but a film with no such start may have missed as much."], "members": [{"member": "HfO2", "note": "It isn't the lowest form, as even at the crystal's own lattice a film that we count as having left this phase lies 0.13 J/m² lower in r²SCAN+rVV10.", "r²SCAN+rVV10": 100.0}, {"member": "ZrO2", "note": "It isn't the lowest form, as even at the crystal's own lattice a film that we count as having left this phase lies 0.11 J/m² lower in r²SCAN+rVV10.", "r²SCAN+rVV10": 101.0}, {"member": "Hf0.5Zr0.5O2", "note": "It isn't the lowest form, as even at the crystal's own lattice a film that we count as having left this phase lies 0.11 J/m² lower in r²SCAN+rVV10.", "r²SCAN+rVV10": 101.0}]}]}